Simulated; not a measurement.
{"formula": "LaIr2Zn2", "space_group": "P4/mmm", "property": "plasma frequency and Fermi velocity", "method": {"name": "r²SCAN", "program": "The DFT code and BoltzTraP2 26.3.1", "known_error": "In our tests on 28 metals, its plasma frequencies missed the measured ones by 13% in the median and were mostly too high, most of all in the magnets Fe and FeSn, at 1.7 and 2.6 times the measured."}, "notes": ["BoltzTraP2 interpolated the bands from 486 irreducible k-points. The sums over the Fermi surface are at 300 K, without spin–orbit coupling. The plasma frequency is Drude's, unscreened. All electrons are taken to have one mean free path λ, which isn't calculated. Correlations that make electrons heavier are left out."], "structure": {"cell": {"a": 4.098, "c": 5.63}, "sites": [["La", "1a", 0, 0, 0], ["Ir", "2h", 0.5, 0.5, 0.2246], ["Zn", "2e", 0, 0.5, 0.5]], "relaxed_in": "r²SCAN", "starting_structure": "a calculated one from the Alexandria database"}, "values": {"plasma_frequency_eV": 4.05, "rms_fermi_velocity_1e5_m_per_s": 5.13, "resistivity_times_mean_free_path_1e-16_ohm_m2": 16.9, "lowest_plasma_frequency_eV": 3.53, "highest_plasma_frequency_eV": 4.29, "resistivity_times_mean_free_path_along_best_axis_1e-16_ohm_m2": 15.2, "resistivity_times_mean_free_path_along_worst_axis_1e-16_ohm_m2": 21.9}, "ground_state": {"method": "r²SCAN", "program": "dft", "energy_above_hull_meV_per_atom": 40, "magnetic_order": "none"}, "notes_on_the_results": {"notes": ["The plasma frequency is 4.29 eV in the ab plane and 3.53 along c, with a root mean square of 4.05. On their own k-mesh, these sums have 0.45 states per eV and atom at the Fermi level.", "The resistivity times λ is 15.2 × 10⁻¹⁶ Ω m² in the ab plane and 21.9 along c, with a harmonic mean of 16.9."]}, "run_times": {"this_property": ["r²SCAN single point with band energies, 4 runs (5 atoms, 490 k-points): from 10 s (bands at 90 k-points) to 17 s (bands at 320 k-points) on 4 vCPUs (AMD EPYC), summing to 52 s.", "r²SCAN single point with band energies (5 atoms, 490 k-points, bands at 486 k-points): 9 s on 16 vCPUs (AMD EPYC).", "BoltzTraP2, band interpolation and Boltzmann transport, 3 runs (5 atoms, 7 bands): from 9 s (90 irreducible k-points) to 11 s (205 irreducible k-points) on 4 vCPUs (AMD EPYC), summing to 30 s.", "Together these used 7.9 vCPU-minutes."]}}